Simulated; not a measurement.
{"formula": "Sr4GaBi", "space_group": "C2/c", "property": "relaxed structure and formation energy", "method": {"name": "r²SCAN", "program": "dft", "known_error": "On alloys and other crystals with few anions or none in our tests, it missed measured formation enthalpies by 0.05 eV per atom and volumes by 1.5% on average. Its competing phases and elements may have used any of our builds. Put on one zero, their energies agreed within 0.13 meV per atom in nine of ten, but about one magnetic run in fifty ended in another state."}, "notes": ["A learned potential took the relaxation's first steps, and DFT finished it. No distortion of lower symmetry was looked for, except any that an order of spins or orbitals brings, so the crystal may be unstable against one.", "The values with spin–orbit coupling rest on a further run, with no atom moved and the spins started along c. All the others leave it out.", "The hull is built from a list of measured and predicted phases of these elements, in the same method. Most of those were relaxed by a learned potential and then loosely by DFT, which in a few left the potential's cell as it was.", "Without spin–orbit coupling, which lowers free atoms of Tl, Pb, Bi and Po, the cohesive energy is too high.", "The states at the Fermi level are averaged over about 0.1 eV.", "A label such as Sr1 counts that element's sites, in the structure's order.", "The formation energy is relative to fcc Sr (ferromagnetic in r²SCAN, unlike the real metal; the moments lower that metal by about 8 meV per Sr atom), α-Ga and rhombohedral Bi.", "Our list of phases has no other structure of this formula, so none was compared."], "caution": "Some of these results are doubtful; see the notes after them.", "values": {"formation_energy_eV_per_atom": -0.606, "energy_above_hull_meV_per_atom": 51, "cohesive_energy_eV_per_atom": 2.66, "band_gap_eV": 0.0, "states_at_fermi_level_per_eV_per_atom": 0.2, "unenhanced_sommerfeld_coefficient_mJ_per_K2_per_mol_of_atoms": 0.48, "density_g_per_cm3": 4.32, "volume_Å3_per_atom": 40.31, "magnetic_order": "ferromagnetic", "kind_of_order_is_decided_in_this_method": false, "net_moment_μB_per_formula_unit": 0.99, "formation_energy_with_spin_orbit_eV_per_atom": -0.596, "band_gap_with_spin_orbit_eV": 0.0, "states_at_fermi_level_with_spin_orbit_per_eV_per_atom": 0.21, "dimensions_of_bonding": 3, "is_polar": false, "nearest_neighbours_Å": {"Sr–Ga": 3.29, "Sr–Bi": 3.49}, "neighbours": {"Sr1": "2 Ga at 3.34 and 3.36 Å, 2 Bi at 3.55 and 3.56 Å and 8 Sr at 3.83 to 4.32 Å", "Sr2": "2 Ga at 3.29 Å, 2 Bi at 3.49 and 3.57 Å and 8 Sr at 3.83 to 4.32 Å", "Ga": "8 Sr (4 at 3.29, 2 at 3.34 and 2 at 3.36 Å)", "Bi": "8 Sr at 3.49 to 3.57 Å"}, "shortest_distances_of_other_pairs_Å": {"Ga–Ga": 3.65}, "lowest_mixture_of_other_formulas": [{"formula": "Sr5Ga2Bi", "space_group": "I4/mcm", "share_of_atoms": 0.667, "formation_energy_eV_per_atom": -0.624, "structure_is_from": "Alexandria"}, {"formula": "Sr5Bi3", "space_group": "P6_3/mcm", "share_of_atoms": 0.222, "formation_energy_eV_per_atom": -1.086, "structure_is_from": "the Materials Project"}, {"formula": "Sr", "share_of_atoms": 0.111}], "energy_above_that_mixture_meV_per_atom": 51}, "structure": {"cell": {"a": 10.421, "b": 14.965, "c": 7.292, "beta": 121.7}, "sites": [["Sr", "8f", 0.1181, 0.1742, 0.09], ["Sr", "8f", 0.2081, 0.4401, 0.2813], ["Ga", "4e", 0, 0.0007, 0.25], ["Bi", "4e", 0, 0.6351, 0.25]], "relaxed_in": "r²SCAN", "before_relaxation": {"source": "a calculated one from the Alexandria database", "space_group": "C2/c", "cell": {"a": 10.472, "b": 15.013, "c": 7.354, "beta": 121.81}, "sites": [["Sr", "8f", 0.1176, 0.1735, 0.0889], ["Sr", "8f", 0.2081, 0.4397, 0.2812], ["Ga", "4e", 0, 0.0013, 0.25], ["Bi", "4e", 0, 0.6363, 0.25]]}}, "notes_on_the_results": {"notes": ["The magnetic order is undecided, since a rougher run with opposed spins, which are slight within the atomic spheres, ended near or below parallel spins and wasn't followed up. DFT often gives a metal weak moments that the real one lacks, so this one's may not be real.", "It has no gap, as the valence and conduction bands overlap, by at least 0.46 eV.", "With spin–orbit coupling it has no gap, as the valence and conduction bands, of both spins together, overlap by at least 0.45 eV. Without it there is none, as they overlap by at least 0.45 eV. The two overlaps come from different k-points, so a change in them needn't all be the coupling's."]}, "run_times": {"relaxation_and_ground_state": ["The learned potential PET-MAD, first guess at the structure, which DFT may not use (12 atoms): 13 s on 4 vCPUs (AMD EPYC).", "r²SCAN single point, 2 runs (12 atoms): 19 s (24 k-points, spin-polarised) and 19 s (75 k-points, light settings) on 4 vCPUs.", "r²SCAN single point, 7 runs (12 atoms, 75 k-points, spin-polarised, light settings): 12 to 43 s each on 16 vCPUs (Intel Xeon), summing to 2.9 min.", "r²SCAN relaxation, 5 runs (12 atoms): from 26 s (192 k-points, 4 steps) to 53 s (192 k-points, 5 steps) on 16 vCPUs, summing to 3.2 min.", "r²SCAN single point with band energies, 3 runs (12 atoms, 192 k-points, spin-polarised): from 42 s (bands at 24 k-points) to 1.7 min (bands at 145 k-points) on 16 vCPUs (Intel Xeon), summing to 3.2 min.", "r²SCAN single point with density of states (12 atoms, 45 k-points, 360-point k-mesh for the density of states, spin-polarised): 40 s on 16 vCPUs (Intel Xeon).", "r²SCAN+SOC single point with density of states (12 atoms, 45 k-points, 360-point k-mesh for the density of states): 2.6 min on 16 vCPUs (Intel Xeon).", "r²SCAN+SOC single point with band energies (12 atoms, 45 k-points, bands at 17 k-points): 1.9 min on 16 vCPUs (Intel Xeon).", "Together these used 3.9 vCPU-hours."]}}